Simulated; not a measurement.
{"formula": "Sr2MnPaS6", "space_group": "P2_1/c", "property": "relaxed structure and formation energy", "method": {"name": "r²SCAN", "program": "dft", "known_error": "On compounds of Pa to Cm in our tests, with or without rVV10, it missed over 50 measured formation enthalpies by 0.07 to 0.08 eV per atom and 147 volumes by 2.2% on average. Its competing phases and elements may have used any of our builds. Put on one zero, their energies agreed within 0.13 meV per atom in nine of ten, but about one magnetic run in fifty ended in another state."}, "notes": ["A learned potential took the relaxation's first steps, and DFT finished it. No distortion of lower symmetry was looked for, except any that an order of spins or orbitals brings, so the crystal may be unstable against one.", "The values with spin–orbit coupling rest on a further run, with no atom moved and the spins started along c. All the others leave it out. With Pa to Cm we haven't tested the coupling's effect on the formation energy against measurement, and it can differ much between functionals and between programs.", "The hull is built from a list of measured and predicted phases of these elements, in the same method. Most of those were relaxed by a learned potential and then loosely by DFT, which in a few left the potential's cell as it was.", "In our tests the cohesive energies of 22 transition metals missed by 0.4 eV per atom on average, and a compound carries its elements' errors in proportion.", "In our tests the cohesive energies of Th to Cm missed by up to 1 eV per atom.", "A label such as S1 counts that element's sites, in the structure's order.", "Our list of phases has no other structure of this formula, so none was compared.", "Few compounds of Pa have been made, so a missing competing phase is likelier than usual.", "Protactinium has no stable isotope, so this crystal is radioactive.", "r²SCAN can give a metal moments that are too large, or that the real one lacks, and can choose the wrong order."], "caution": "Some of these results are doubtful; see the notes after them.", "structure": {"cell": {"a": 6.779, "b": 7.25, "c": 11.756, "beta": 124.81}, "sites": [["Sr", "4e", 0.2249, 0.0803, 0.7488], ["Mn", "2a", 0, 0, 0], ["Pa", "2d", 0.5, 0, 0.5], ["S", "4e", 0.1423, 0.1962, 0.4499], ["S", "4e", 0.2494, 0.6888, 0.4548], ["S", "4e", 0.3296, 0.0182, 0.2354]], "relaxed_in": "r²SCAN", "before_relaxation": {"source": "a calculated one from the Alexandria database", "space_group": "P2_1/c", "cell": {"a": 6.804, "b": 7.225, "c": 11.78, "beta": 124.77}, "sites": [["Sr", "4e", 0.2248, 0.0773, 0.7481], ["Mn", "2a", 0, 0, 0], ["Pa", "2d", 0.5, 0, 0.5], ["S", "4e", 0.1444, 0.2008, 0.451], ["S", "4e", 0.2478, 0.691, 0.4554], ["S", "4e", 0.3272, 0.0177, 0.2355]]}}, "values": {"formation_energy_eV_per_atom": -1.832, "energy_above_hull_meV_per_atom": 13, "cohesive_energy_eV_per_atom": 4.92, "band_gap_eV": 0.0, "states_at_fermi_level_per_eV_per_atom": 0.07, "unenhanced_sommerfeld_coefficient_mJ_per_K2_per_mol_of_atoms": 0.15, "density_g_per_cm3": 4.58, "volume_Å3_per_atom": 23.72, "magnetic_order": "ferromagnetic", "kind_of_order_is_decided_in_this_method": false, "net_moment_μB_per_formula_unit": 4.0, "formation_energy_with_spin_orbit_eV_per_atom": -1.839, "band_gap_with_spin_orbit_eV": 0.0, "states_at_fermi_level_with_spin_orbit_per_eV_per_atom": 0.08, "dimensions_of_bonding": 3, "is_polar": false, "nearest_neighbours_Å": {"Mn–S": 2.37, "Pa–S": 2.57, "Sr–S": 3.0}, "neighbours": {"Sr": "8 S at 3.00 to 3.36 Å [1 more S at 3.93 Å]", "Mn": "6 S (2 at 2.37, 2 at 2.46 and 2 at 2.60 Å) [MnS₆ octahedron]", "Pa": "6 S (2 at 2.57, 2 at 2.63 and 2 at 2.69 Å) [PaS₆ octahedron]", "S1": "1 Pa at 2.57 Å, 1 Mn at 2.60 Å and 3 Sr (1 at 3.01, 1 at 3.17 and 1 at 3.33 Å)", "S2": "1 Mn at 2.46 Å, 1 Pa at 2.69 Å and 3 Sr (1 at 3.04, 1 at 3.18 and 1 at 3.36 Å)", "S3": "1 Mn at 2.37 Å, 1 Pa at 2.63 Å and 2 Sr at 3.00 and 3.02 Å"}, "shortest_distances_of_other_pairs_Å": {"Sr–Mn": 3.88, "Sr–Pa": 3.9}, "lowest_mixture_of_other_formulas": [{"formula": "SrPa2S6", "space_group": "P-31m", "share_of_atoms": 0.45, "formation_energy_eV_per_atom": -1.946, "structure_is_from": "Alexandria"}, {"formula": "SrS", "space_group": "Fm-3m", "share_of_atoms": 0.3, "formation_energy_eV_per_atom": -2.464, "structure_is_from": "the Materials Project"}, {"formula": "MnS2", "space_group": "P-3m1", "share_of_atoms": 0.15, "formation_energy_eV_per_atom": -0.782, "structure_is_by_analogy": true}, {"formula": "MnS", "space_group": "F-43m", "share_of_atoms": 0.1, "formation_energy_eV_per_atom": -1.12, "structure_is_from": "the Materials Project"}], "energy_above_that_mixture_meV_per_atom": 13}, "notes_on_the_results": {"notes": ["The states at the Fermi level are averaged over about 0.1 eV. Its bands overlap so little that this average may be what gives it most of them, so they and the Sommerfeld coefficient are only rough.", "Through its 8 S, Sr shares faces with 1 Mn and 1 Pa, edges with 4 Sr, 2 Mn and 2 Pa, and corners with 6 Sr, 1 Mn and 1 Pa. Through its 6 S, Mn shares faces with 2 Sr, edges with 4 Sr, and corners with 2 Sr and 6 Pa. Through its 6 S, Pa shares faces with 2 Sr, edges with 4 Sr, and corners with 2 Sr and 6 Mn.", "The formation energy is relative to fcc Sr (ferromagnetic in r²SCAN, unlike the real metal; the moments lower that metal by about 8 meV per Sr atom), antiferromagnetic δ-Mn (lower in r²SCAN than its usual form), tetragonal Pa and orthorhombic S₈.", "The MnS in the mixture lies 45 meV per atom below its usual form, which is in space group Fm-3m (COD 9008675).", "The magnetic order is undecided, since the lowest states are too close to rank with confidence.", "Any gap is under 0.05 eV, as the valence and conduction bands touch or nearly do.", "With spin–orbit coupling it has no gap, as the valence and conduction bands, of both spins together, overlap by at least 0.03 eV. Without it there is none, as they overlap by at least 0.02 eV. The two overlaps come from different k-points, so a change in them needn't all be the coupling's.", "Its bands, in r²SCAN, touch or overlap only slightly, and that functional can close a real gap."]}, "run_times": {"relaxation_and_ground_state": ["The learned potential PET-OMat, first guess at the structure, which DFT may not use (20 atoms): 12 s on 4 vCPUs (AMD EPYC).", "r²SCAN single point (20 atoms, 24 k-points, spin-polarised): 23 s on 4 vCPUs (Intel Xeon).", "r²SCAN single point, 16 runs (spin-polarised): from 8 s (20 atoms, 72 k-points, light settings) to 2.2 min (40 atoms, 96 k-points) on 16 vCPUs, summing to 12 min.", "r²SCAN relaxation (20 atoms, 96 k-points, spin-polarised, 6 steps): 53 s on 16 vCPUs (Intel Xeon).", "r²SCAN single point with band energies, 4 runs (20 atoms, 192 k-points, spin-polarised): from 28 s (bands at 51 k-points) to 2.5 min (bands at 24 k-points) on 16 vCPUs, summing to 6.2 min.", "r²SCAN single point with density of states (20 atoms, 54 k-points, 432-point k-mesh for the density of states, spin-polarised): 32 s on 16 vCPUs (AMD EPYC).", "r²SCAN+SOC single point with density of states (20 atoms, 54 k-points, 432-point k-mesh for the density of states): 16 min on 16 vCPUs (Intel Xeon).", "r²SCAN+SOC single point with band energies (20 atoms, 54 k-points, bands at 20 k-points): 78 s on 16 vCPUs (Intel Xeon).", "Together these used 9.9 vCPU-hours."]}}